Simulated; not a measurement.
{"formula": "Cu3NbSe4", "space_group": "P-43m", "property": "relaxed structure and ground state", "method": {"name": "vdW-DF2", "program": "VASP 6.6.1", "in_general": "The crystal is relaxed with density functional theory in VASP, a plane-wave PAW code, using vdW-DF2, a nonlocal van der Waals functional, with spin. DFT starts from a learned potential's guess (PET-MAD or PET-OMat) where that lies near the starting structure, and from the starting structure too where the guess goes far. A few collinear magnetic orders are tried wherever a moment survives, and the relaxation keeps the starting symmetry unless such an order lowers it. All this is at 0 K, for perfectly ordered crystals, without zero-point energy, spin–orbit coupling or a Hubbard U. VASP gives the energies, forces and stresses, and our own optimiser moves the atoms and the cell, with the stress corrected for the finite cutoff."}, "structure": {"cell": {"a": 5.893}, "sites": [["Cu", "3c", 0, 0.5, 0.5], ["Nb", "1b", 0.5, 0.5, 0.5], ["Se", "4e", 0.2531, 0.2531, 0.2531]], "relaxed_in": "vdW-DF2", "starting_structure": "a calculated one from the Materials Project", "before_relaxation": {"space_group": "P-43m", "cell": {"a": 5.665}, "sites": [["Cu", "3c", 0, 0.5, 0.5], ["Nb", "1b", 0.5, 0.5, 0.5], ["Se", "4e", 0.2499, 0.2499, 0.2499]]}}, "values": {"volume_Å3_per_atom": 25.58, "density_g_per_cm3": 4.86, "formation_energy_eV_per_atom": -0.531, "band_gap_eV": 1.28, "least_direct_gap_eV": 1.67, "magnetic_order": "none"}, "notes_on_the_results": {"notes": ["Relaxed Cu₃NbSe₄: space group P-43m, 8 atoms in the primitive cell, 25.58 Å³ per atom, 4.86 g/cm³", "Neighbours: Cu has 4 Se at 2.54 Å and 2 Nb at 2.95 Å [CuSe₄ tetrahedron]. Nb has 4 Se at 2.52 Å and 6 Cu at 2.95 Å [NbSe₄ tetrahedron]. Se has 1 Nb at 2.52 Å and 3 Cu at 2.54 Å.", "Formation energy: −0.531 eV per atom, from fcc Cu (space group Fm-3m), bcc Nb (space group Im-3m) and trigonal Se (space group P3_121).", "Magnetism: no moments survive from a start with parallel spins.", "Band gap (vdW-DF2): 1.28 eV, indirect, from R to X. The least direct gap is 1.67 eV, at X."]}, "run_times": {"this_calculation": ["VASP, vdW-DF2 single point, 2 runs (8 atoms): 29 s (5×5×5 k-mesh) and 37 s (32 k-points, spin-polarised, light settings) on 16 vCPUs (AMD EPYC).", "The learned potential PET-OMat, finite-difference Hessian to precondition DFT's relaxation (8 atoms): 10 s on 4 vCPUs (AMD EPYC).", "VASP, vdW-DF2 relaxation (8 atoms, 32 k-points, 3 steps): 74 s on 16 vCPUs (AMD EPYC).", "VASP, vdW-DF2 single point with band energies (8 atoms, 54 k-points, bands at 34 k-points): 51 s on 16 vCPUs (AMD EPYC).", "Together these used 52 vCPU-minutes."]}}